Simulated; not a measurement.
{"material": "amorphous Zr₇₁Au₁₉Cu₁₀", "nominal_atomic_percent": {"Au": 19.0, "Cu": 10.0, "Zr": 71.0}, "how_its_cells_were_made": "The learned potential PET-MAD-S 1.6 cooled 6 melts of about 100 atoms (starting temperature 1900 to 2200 K) at 15 to 17 K/ps, with its pressure corrected to DFT's, to 45% of their starting temperature, and then to 300 K in a few ps. VASP, in r²SCAN at one k-point, without spin, then relaxed each glass's atoms and volume at 0 K. So fast a quench leaves more disorder than a real glass has, and the composition may really crystallise or unmix.", "cell": "Number 2 of 6. One cell's values scatter about the glass's.", "atoms_in_the_cell": {"Au": 20, "Cu": 10, "Zr": 73}, "structure": {"method": "A learned potential's quench, relaxed in r²SCAN by VASP.", "cubic_cell_side_angstrom": 12.913, "positions_angstrom": {"Au": [[5.55, 6.65, 2.78], [10.12, 5.8, 1.17], [10.63, 9.62, 4.66], [6.93, 10.87, 3.35], [1.51, 0.98, 8.99], [1.56, 5.28, 6.84], [3.36, 8.98, 6.98], [0.93, 3.11, 2.54], [1.01, 3.82, 12.24], [7.77, 2.94, 4.18], [10.52, 1.96, 8.92], [8.73, 7.86, 8.34], [6.46, 2.7, 12.4], [1.78, 9.37, 12.55], [12.67, 5.4, 9.16], [12.83, 1.9, 4.99], [12.21, 0.17, 7.18], [10.25, 12.36, 5.16], [4.48, 10.42, 12.74], [0.7, 5.78, 3.93]], "Cu": [[6.35, 8.34, 0.88], [7.15, 1.07, 9.67], [8.67, 4.72, 5.87], [9.24, 12.8, 10.47], [12.57, 10.13, 2.72], [11.41, 7.35, 7.7], [4.01, 11.29, 8.33], [7.38, 0.32, 11.98], [2.58, 1.91, 11.2], [3.54, 2.24, 2.24]], "Zr": [[5.95, 9.03, 8.2], [12.57, 11.69, 12.81], [6.6, 8.54, 11.12], [2.31, 4.11, 9.56], [11.22, 7.37, 3.17], [8.23, 8.55, 3.0], [11.15, 4.99, 11.51], [10.2, 10.45, 12.04], [1.45, 6.63, 11.35], [8.79, 10.33, 9.48], [3.19, 5.02, 2.3], [12.91, 2.97, 7.65], [11.7, 5.35, 5.98], [5.47, 4.84, 5.07], [12.86, 11.49, 4.97], [2.05, 11.27, 1.63], [3.78, 7.44, 0.26], [9.06, 2.68, 11.07], [11.81, 12.22, 9.78], [7.23, 10.86, 0.41], [2.65, 0.5, 6.54], [8.18, 10.24, 6.15], [3.82, 4.11, 12.39], [4.54, 6.32, 10.48], [8.95, 7.95, 12.91], [3.17, 7.03, 4.7], [5.06, 1.69, 4.96], [12.47, 1.85, 11.01], [9.18, 12.8, 7.72], [2.53, 10.25, 4.56], [7.24, 0.69, 1.89], [0.06, 5.61, 1.2], [10.2, 2.47, 6.02], [8.14, 5.62, 3.33], [8.63, 3.49, 1.17], [9.94, 4.73, 8.45], [4.09, 6.32, 7.51], [4.28, 3.22, 7.37], [12.12, 8.41, 0.27], [5.02, 11.06, 5.51], [2.47, 3.54, 4.95], [2.22, 11.96, 11.11], [6.15, 12.68, 7.46], [1.44, 8.19, 2.46], [4.55, 9.35, 2.6], [3.41, 9.17, 10.17], [4.35, 1.01, 9.5], [1.64, 1.19, 0.57], [5.76, 3.49, 2.17], [2.13, 0.55, 3.74], [5.9, 3.78, 9.9], [6.16, 7.89, 5.39], [9.97, 11.03, 2.26], [11.15, 3.93, 3.45], [7.36, 2.6, 7.28], [4.68, 12.51, 2.65], [6.52, 5.71, 0.14], [8.24, 5.86, 10.58], [4.74, 0.5, 12.65], [7.58, 0.2, 4.99], [12.32, 0.32, 2.49], [11.39, 2.78, 0.67], [6.9, 5.78, 7.75], [0.09, 9.61, 10.28], [1.37, 10.91, 7.83], [0.25, 8.36, 5.55], [5.97, 11.43, 10.35], [9.9, 0.35, 0.22], [9.79, 1.31, 3.12], [10.85, 7.65, 10.33], [9.37, 7.33, 5.72], [11.26, 10.06, 7.56], [1.19, 7.71, 8.35]]}}, "density": {"method": "The volume that VASP's r²SCAN gave after the learned potential's quench.", "known_error": "Against 31 measured amorphous metals it was 3% high on average, and its root-mean-square error in a change was 9%.", "g_per_cm3": 8.66}, "resistivity": {"method": "Calculated by the Kubo–Greenwood formula, in r²SCAN without spin, by our plane-wave PAW DFT code, at 500 eV on a shifted 3×3×3 mesh. The formula's delta function is broadened to a half-width of 0.1 eV at 1/e of its height. The conductivity is averaged over the axes. The structure is VASP's relaxed one, with no thermal motion, so the temperature enters only by the Fermi function. Spin–orbit coupling, localisation beyond the cell, and a real sample's impurities, voids and surfaces are left out.", "known_error": "It narrowly missed our bar on 93 measured amorphous metals with under 40% of Mn, Fe and Co. It was about 10% low on average, and the root-mean-square error of the logarithm was 26% (32% among films), against 53% for one constant. By a split made afterwards, the 71 that are based on transition metals give 21% against 28%, with 83% of clearly different pairs in the right order, where our bar is 85%. All ten that measure over 300 µΩ cm came out at 0.4 to 0.7 of that. Only one of the 93 held nitrogen, and none was a boride or phosphide of an early transition metal.", "at_300_k_microohm_cm": 176.0, "at_other_broadenings_microohm_cm": {"0.05 eV": 173.0, "0.2 eV": 172.0, "0.4 eV": 162.0}, "notes_on_the_results": {"cautions": ["Among the checked alloys that were calculated at 100 to 200 µΩ cm, one constant did as well as this method (22%), so a small difference from another such alloy may not be real."]}}, "density_of_states": {"method": "Our sums over the same levels, in r²SCAN without spin, by our plane-wave PAW DFT code, each broadened by exp(−x²/s²) with s = 0.15 eV, and counting both spins.", "known_error": "It wasn't checked against measurements. A measured Sommerfeld coefficient is larger than the bare one, by the electrons' coupling to vibrations and spins.", "at_the_fermi_level_per_ev_and_atom": 0.92}, "run_times": ["r²SCAN ground state and Kubo–Greenwood sums in our DFT code (103 atoms): 496 s on 16 vCPUs (AMD EPYC)."]}